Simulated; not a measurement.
{"material": "amorphous Al₅₃Sr₃₇P₁₀ oxide", "family": "silicate glasses and oxynitrides", "design": {"base": "Al", "second": "Sr", "second_percent": 37, "third": "P", "third_percent": 10, "fourth": null, "fourth_percent": 0, "nitrogen": 0}, "nominal_atomic_percent": {"Al": 21.95, "O": 58.59, "P": 4.14, "Sr": 15.32}, "method": "One cell of this glass, which learned potentials quenched from the melt and DFT then relaxed. One cell's values scatter about the glass's. Springs kept the hot anions from pairing. So fast a quench leaves more disorder than a real glass has, and the composition may really crystallise or unmix. VASP then calculated the cells in r²SCAN+rVV10 at one k-point, without spin. A cell counts as relaxed if no force is over 0.15 eV/Å. A learned potential proposes how the ions follow a strain or a field, and directions in which it slides are pinned. That can leave one cell's modulus a fifth too high. The moduli are Voigt's averages, an upper bound. Neighbours are counted within 1.32 times the cation's usual distance to its three nearest anions, and their means are over the cations. The mean bond length averages each kind of bond's median. The formation energy is from the elements' crystals and molecules, whose runs had their own cutoff and k-meshes, with no correction. The electrons' responses are plain r²SCAN's. The spectrum is of independent electrons on a finer mesh, with the empty bands raised by HSE06's shift. Tauc's line is fitted where α is 30,000 to 200,000 per cm, and no gap is given where it ends well below the cells' lowest transitions. The index is at 633 nm, from ε∞ in a finite field, with that spectrum's dispersion.", "check_against_measurements": {"summary": "Against measurements on dense films and bulk glasses of oxides and oxynitrides, this method's mean error, and its root-mean-square error in a change, were: density 1% low and 5% (45 cases); Young's modulus 18% low and 21% (29 cases); index 1% high and 3% (34 cases); dielectric constant κ 3% low and 37% (76 cases); Tauc gap 13% low and 23% (31 cases, and 1 with no value). Over amorphous materials of all sorts, they were 1% high and 2% for 50 bond lengths, and 1% high and 13% for 53 coordination numbers. No formation energy or thermal conductivity was compared.", "properties": {"density": {"bar": "met", "least_change_taken_as_resolved": "12%"}, "Young's modulus": {"bar": "missed, with an error in a change of 21% (23% among films), against a bar of 11% and 64% for predicting no change", "least_change_taken_as_resolved": "26%"}, "refractive index": {"bar": "missed, with an error in a change of 4.1% among films, against a bar of 3.5% and 19% for predicting no change", "least_change_taken_as_resolved": "7%"}, "dielectric constant κ": {"bar": "missed, with an error in a change of 37% (45% among films), against a bar of 15% and 90% for predicting no change", "least_change_taken_as_resolved": "57%"}, "Tauc gap": {"bar": "missed, with an error in a change of 23%, against a bar of 9% and 39% for predicting no change", "least_change_taken_as_resolved": "26%"}, "mean bond length": {"bar": "missed, with an error in a change of 2.7% among films, against a bar of 2% and 22% for predicting no change", "least_change_taken_as_resolved": "4%"}, "mean coordination number": {"bar": "missed, with an error in a change of 13% (15% among films), against a bar of 10% and 69% for predicting no change", "least_change_taken_as_resolved": "17%"}}}, "atoms_in_the_cell": {"Al": 22, "O": 59, "P": 4, "Sr": 16}, "density_g_per_cm3": 3.527, "youngs_modulus_gpa": 69.037, "mean_coordination": 5.119, "mean_bond_length_angstrom": 2.17, "formation_energy_ev_per_atom": -3.199, "static_dielectric_constant": 9.556, "refractive_index": 1.656, "tauc_gap_ev": 5.31, "bulk_modulus_gpa": 61.139, "shear_modulus_gpa": 26.314, "electronic_dielectric_constant": 2.693, "hse06_gap_between_levels_at_gamma_ev": 4.71, "failures": [], "structure_from_the_learned_potential": {"cubic_cell_side_angstrom": 11.313, "positions_angstrom": {"Al": [[2.227, 6.609, 4.636], [10.602, 0.928, 7.59], [11.27, 0.748, 10.895], [4.077, 4.126, 10.25], [6.352, 4.712, 4.953], [9.791, 9.055, 7.206], [1.168, 5.915, 6.91], [8.648, 6.179, 10.888], [7.652, 8.617, 9.428], [9.847, 9.444, 0.603], [1.78, 1.444, 5.829], [3.19, 3.621, 5.696], [2.834, 5.615, 1.201], [2.697, 1.779, 0.174], [1.841, 3.55, 2.99], [5.726, 9.704, 2.308], [7.103, 3.208, 10.586], [10.553, 6.941, 4.924], [11.215, 7.629, 9.863], [4.101, 7.887, 2.716], [2.248, 6.116, 9.686], [5.705, 0.583, 0.017]], "O": [[6.805, 9.937, 3.639], [0.733, 7.335, 4.066], [9.71, 8.392, 5.537], [6.259, 10.531, 0.901], [1.615, 0.378, 0.065], [6.612, 1.756, 3.34], [2.094, 5.007, 5.607], [8.803, 6.643, 1.232], [2.978, 2.287, 6.813], [2.562, 2.617, 1.752], [10.857, 5.884, 6.297], [8.901, 1.516, 7.504], [3.942, 5.72, 9.403], [6.201, 4.893, 3.243], [11.292, 8.533, 0.087], [8.63, 8.996, 10.753], [6.388, 1.345, 5.789], [1.623, 5.505, 11.254], [3.545, 9.928, 9.287], [8.541, 2.672, 9.686], [7.705, 3.349, 4.935], [5.761, 7.919, 2.091], [10.257, 6.135, 10.153], [11.19, 2.345, 0.573], [0.173, 1.027, 2.772], [4.824, 4.175, 5.748], [1.392, 5.241, 8.447], [9.357, 2.337, 2.283], [4.264, 4.793, 0.59], [11.222, 1.186, 9.205], [9.799, 3.819, 7.838], [0.083, 3.532, 2.813], [5.547, 0.169, 9.568], [5.86, 8.97, 9.487], [7.551, 6.848, 9.62], [1.704, 7.755, 9.592], [6.779, 1.924, 0.419], [2.367, 2.62, 4.409], [2.77, 2.959, 10.209], [2.154, 7.316, 6.442], [10.572, 10.598, 6.975], [10.043, 11.16, 0.33], [7.625, 4.723, 11.256], [5.15, 10.275, 7.413], [0.164, 1.827, 6.337], [3.203, 7.318, 1.315], [9.631, 5.914, 3.871], [8.6, 0.948, 4.662], [7.335, 3.549, 7.675], [10.814, 8.181, 8.263], [3.937, 9.672, 2.558], [4.174, 0.997, 0.69], [2.281, 5.225, 2.848], [6.812, 6.12, 5.882], [1.846, 11.137, 5.241], [9.668, 9.317, 2.365], [3.807, 7.196, 4.27], [8.14, 8.992, 7.782], [5.554, 3.36, 9.79]], "P": [[8.607, 2.891, 8.155], [5.006, 10.154, 8.921], [10.845, 2.231, 2.087], [7.327, 1.828, 4.685]], "Sr": [[4.645, 6.562, 6.814], [11.143, 6.722, 1.816], [7.083, 10.354, 5.932], [8.584, 6.048, 7.518], [8.309, 4.511, 2.328], [1.734, 9.441, 7.484], [10.709, 10.528, 4.364], [2.67, 0.35, 2.945], [7.91, 7.709, 3.291], [5.227, 2.092, 7.733], [5.114, 3.088, 2.058], [2.401, 9.344, 0.064], [0.128, 3.787, 9.806], [8.177, 0.235, 2.037], [5.675, 6.733, 11.283], [10.208, 3.628, 5.28]]}}, "structure_relaxed_by_dft": {"cubic_cell_side_angstrom": 11.299, "positions_angstrom": {"Al": [[2.223, 6.562, 4.601], [10.559, 0.924, 7.571], [11.241, 0.749, 10.869], [4.086, 4.108, 10.237], [6.284, 4.73, 4.953], [9.774, 9.025, 7.204], [1.152, 5.917, 6.901], [8.65, 6.144, 10.878], [7.647, 8.588, 9.43], [9.839, 9.437, 0.608], [1.757, 1.442, 5.822], [3.155, 3.623, 5.709], [2.862, 5.6, 1.208], [2.688, 1.75, 0.161], [1.843, 3.536, 2.979], [5.733, 9.706, 2.328], [7.105, 3.186, 10.585], [10.541, 6.941, 4.911], [11.213, 7.61, 9.863], [4.127, 7.869, 2.74], [2.26, 6.106, 9.677], [5.707, 0.555, 11.294]], "O": [[6.819, 9.988, 3.65], [0.73, 7.295, 4.031], [9.703, 8.393, 5.525], [6.26, 10.501, 0.899], [1.594, 0.361, 0.052], [6.663, 1.813, 3.32], [2.029, 4.978, 5.585], [8.773, 6.648, 1.234], [2.947, 2.28, 6.819], [2.548, 2.575, 1.75], [10.82, 5.894, 6.299], [8.853, 1.489, 7.512], [3.954, 5.707, 9.408], [6.095, 4.855, 3.244], [11.281, 8.518, 0.1], [8.614, 8.999, 10.752], [6.384, 1.377, 5.757], [1.642, 5.505, 11.255], [3.558, 9.908, 9.253], [8.543, 2.677, 9.673], [7.685, 3.408, 4.943], [5.792, 7.92, 2.141], [10.273, 6.106, 10.174], [11.179, 2.349, 0.542], [0.139, 1.065, 2.762], [4.784, 4.193, 5.795], [1.411, 5.233, 8.43], [9.335, 2.387, 2.227], [4.279, 4.758, 0.597], [11.19, 1.181, 9.177], [9.782, 3.786, 7.799], [0.088, 3.566, 2.754], [5.57, 0.141, 9.529], [5.856, 8.931, 9.491], [7.564, 6.822, 9.615], [1.71, 7.743, 9.579], [6.782, 1.889, 0.415], [2.345, 2.608, 4.41], [2.766, 2.947, 10.196], [2.14, 7.302, 6.416], [10.522, 10.581, 6.961], [10.014, 11.157, 0.325], [7.62, 4.702, 11.256], [5.184, 10.196, 7.39], [0.127, 1.811, 6.306], [3.258, 7.297, 1.317], [9.604, 5.909, 3.87], [8.632, 1.04, 4.676], [7.315, 3.537, 7.672], [10.808, 8.169, 8.263], [3.949, 9.657, 2.581], [4.165, 0.957, 0.646], [2.307, 5.211, 2.859], [6.773, 6.146, 5.855], [1.813, 11.113, 5.242], [9.666, 9.351, 2.374], [3.81, 7.171, 4.285], [8.123, 8.958, 7.778], [5.555, 3.317, 9.786]], "P": [[8.587, 2.877, 8.143], [5.021, 10.109, 8.898], [10.821, 2.263, 2.05], [7.338, 1.885, 4.68]], "Sr": [[4.634, 6.66, 6.798], [11.128, 6.64, 1.792], [7.132, 10.389, 5.944], [8.529, 6.008, 7.48], [8.231, 4.524, 2.359], [1.727, 9.426, 7.452], [10.67, 10.581, 4.391], [2.632, 0.31, 2.96], [7.952, 7.761, 3.301], [5.206, 2.091, 7.718], [5.081, 3.026, 2.056], [2.422, 9.324, 0.058], [0.155, 3.754, 9.755], [8.176, 0.263, 2.017], [5.701, 6.711, 0.022], [10.213, 3.652, 5.244]]}}, "run_times": ["melt and quench on the learned potential PET-MAD-S 1.6 (with VASP's single points, to correct its pressure), 6 runs (99 to 101 atoms): 6,734 to 7,414 s each on 4 vCPUs (AMD EPYC).", "r²SCAN+rVV10 relaxation in VASP, 6 runs (99 to 101 atoms): 300 to 1,553 s each on 16 vCPUs (AMD EPYC, Intel Xeon).", "r²SCAN response to a field in VASP, 4 runs (99 to 101 atoms): 1,375 to 2,924 s each on 16 vCPUs (AMD EPYC).", "r²SCAN+rVV10 force constants in VASP, 4 runs (99 to 101 atoms): 427 to 666 s each on 16 vCPUs (AMD EPYC, Intel Xeon).", "r²SCAN+rVV10 elastic constants in VASP, 6 runs (99 to 101 atoms): 693 to 1,138 s each on 16 vCPUs (AMD EPYC, Intel Xeon).", "HSE06 levels in VASP, 4 runs (99 to 101 atoms): 210 to 319 s each on 16 vCPUs (AMD EPYC, Intel Xeon).", "r²SCAN optical spectrum in VASP, 4 runs (99 to 101 atoms): 610 to 845 s each on 16 vCPUs (AMD EPYC, Intel Xeon)."]}